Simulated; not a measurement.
{"formula": "LaBi3Cr4O12", "space_group": "Pm", "property": "orbital make-up of the electronic states", "method": {"name": "r²SCAN+U (U = 1 eV on Cr), with Löwdin's projections of the states", "program": "our DFT code", "known_error": "In our tests on eleven compounds of Cr to Ni, VASP's U, which acts on other orbitals than our DFT code's, gave the d states 1 to 9 points more of the valence edge, in one made the lowest empty state another band's, and moved the d states' centre up by up to 0.4 eV and the anion's p down by up to 0.6 in the five where those were compared, while another choice of orbitals often changes a share by 10 to 60% of itself."}, "notes": ["Our DFT code projects the states on free atoms' orbitals, made orthogonal by Löwdin's method, and our own script averages over energy, so counts and shares are approximate.", "A shell's centre is the mean energy of the middle 80% of its filled states, over all its element's atoms, and its marks are the means around their 10% and 90% points. Its count includes its share of the bonds, so a formally empty shell has one too.", "What a shell has below the lowest energy that is counted, as in the 2s bands of N, O and F, is left out, so its count can be short.", "Energies are from the valence-band top, and states are counted down to −12 eV, or −17 for Bi 6s. A shell may have gaps between its marks, so its centre is a mean and needn't be a level. Weight in a distant band can pull a mark far out, and the centre too.", "The U lowers the filled states of the shell that it acts on and raises the empty ones, so these figures depend on its size.", "The shares of the highest filled and the lowest empty state are means over any states that are degenerate with them. Those within 0.3 eV can differ, since a flatter band nearby can outweigh that state.", "The rest of the states lies in shells that aren't named, such as most elements' outer s, or in no orbital, as between the atoms. Most metals' empty p shells aren't projected on, so their neighbours' counts and shares take in part of that weight.", "The d shell of La is wide enough to take in part of the neighbours' states, so its weight in the filled states can be too high.", "The f shell of La is empty in the free atom, so its count is mixed in from other states, and its weight in the filled states depends much on the projection.", "These states are calculated without spin–orbit coupling, which would split Bi 6p.", "The remaining notes are on the crystal's structure and ground state.", "In our tests on oxides, the gap in r²SCAN with a U missed measured ones by 0.5 eV on average, and was about as often too wide as too narrow.", "With spin–orbit coupling a gap in r²SCAN+U is usually too narrow, so it needn't be nearer the real one than the gap without.", "r²SCAN+U can choose the wrong magnetic order, or give one to a crystal that really has none."], "values": {"filled_shells": {"La 5d": {"electrons_per_atom": 1.2, "centre_eV": -3.84, "lower_mark_eV": -5.9, "upper_mark_eV": -1.6}, "La 4f": {"electrons_per_atom": 0.2, "centre_eV": -2.73, "lower_mark_eV": -5.1, "upper_mark_eV": -0.8}, "Bi 6s": {"electrons_per_atom": 1.8, "centre_eV": -8.91, "lower_mark_eV": -10.6, "upper_mark_eV": -1.5}, "Bi 6p": {"electrons_per_atom": 1.3, "centre_eV": -4.54, "lower_mark_eV": -6.0, "upper_mark_eV": -1.7}, "Cr 3d": {"electrons_per_atom": 4.1, "centre_eV": -2.5, "lower_mark_eV": -5.3, "upper_mark_eV": -0.4}, "O 2p": {"electrons_per_atom": 5.0, "centre_eV": -3.45, "lower_mark_eV": -5.6, "upper_mark_eV": -1.3}}, "shares_within_0.3_eV_of_the_valence_band_top_percent": {"O 2p": 49, "Cr 3d": 41, "Bi 6s": 5, "Bi 6p": 1, "La 5d": 1, "the rest": 3}, "shares_within_0.3_eV_of_the_conduction_band_bottom_percent": {"Cr 3d": 69, "Bi 6p": 10, "O 2p": 8, "La 5d": 1, "La 4f": 1, "the rest": 11}, "shares_of_the_highest_filled_state_percent": {"O 2p": 55, "Cr 3d": 35, "Bi 6s": 6, "Bi 6p": 1, "La 5d": 1, "the rest": 2}, "shares_of_the_lowest_empty_state_percent": {"Cr 3d": 69, "Bi 6p": 13, "O 2p": 4, "La 4f": 1, "the rest": 12}}, "structure": {"cell": {"a": 5.436, "b": 7.759, "c": 5.552, "beta": 90.21}, "sites": [["La", "1a", -0.0012, 0, -0.0051], ["Bi", "1a", 0.4836, 0, 0.5036], ["Bi", "1b", 0.496, 0.5, 0.4106], ["Bi", "1b", 0.9814, 0.5, 0.9097], ["Cr", "2c", 0.4892, 0.251, 0.9578], ["Cr", "2c", 0.991, 0.2511, 0.4571], ["O", "1a", 0.5596, 0, 0.9348], ["O", "1a", 0.9052, 0, 0.4442], ["O", "1b", 0.0765, 0.5, 0.4778], ["O", "1b", 0.4045, 0.5, 0.9861], ["O", "2c", 0.1971, 0.2137, 0.7487], ["O", "2c", 0.2852, 0.2069, 0.2511], ["O", "2c", 0.6967, 0.2925, 0.6659], ["O", "2c", 0.7868, 0.2913, 0.1631]], "relaxed_in": "r²SCAN+U (U = 1 eV on Cr)", "starting_structure": "a guess, made by putting other elements into another crystal's structure, and relaxing or resizing it with learned potentials"}, "ground_state": {"method": "r²SCAN+U", "program": "our DFT code", "energy_above_hull_meV_per_atom": 18, "magnetic_order": "antiferromagnetic"}, "run_times": {"this_property": ["Our DFT code, r²SCAN+U single point with density of states (20 atoms, 100 k-points, 700-point k-mesh for the density of states, spin-polarised): 3.9 min on 16 vCPUs (AMD EPYC)."]}}